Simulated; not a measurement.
{"formula": "AgAlO2", "space_group": "R-3m", "property": "point defect", "of": {"defect": "Ag vacancy"}, "method": {"name": "HSE06 supercell at one k-point, with the atoms held where r²SCAN left them after a search in PBEsol, and corrected for its size", "program": "VASP 6.6.1, with our DFT code for the band gap and the permittivities, and pydefect 0.10.1 for the correction", "known_error": "This sort of defect wasn't checked systematically, but donors' levels deeper than 0.1 eV were 0.3 eV from measured ones on average, and anion vacancies' 0.5 eV."}, "notes": ["Charges from +1 to −1 were calculated, in a supercell of 72 atoms whose images lie 9.5 Å apart. There, at one mean-value k-point, away from Γ, VASP relaxed seven defect structures with PBEsol, and then, with r²SCAN, the best at each charge that the defect held. A relaxation stops, often at its first step in the second functional, once it is predicted to gain under 4 meV more in the first or 8 meV in the second, and that gain is counted. One that runs out of steps may have up to 50 meV left. The size correction (after Kumagai and Oba) uses a static permittivity of 8.1 to 11.0 by axis.", "The remaining notes are on the crystal's structure and ground state.", "r²SCAN puts Cu's and Ag's filled d levels too high, so such a compound's gap is typically 0.8 to 1.5 eV too narrow, and can close."], "caution": "Some of these results are doubtful; see the notes after them.", "structure": {"cell": {"a": 2.88, "c": 18.39}, "sites": [["Ag", "3a", 0, 0, 0], ["Al", "3b", 0, 0, 0.5], ["O", "6c", 0, 0, 0.1148]], "relaxed_in": "r²SCAN", "starting_structure": "a calculated one from the Materials Cloud three-dimensional crystals database, as copied in the data set Massive Atomic Diversity"}, "values": {"host_band_gap_eV": 2.8, "stable_charges": [0, -1], "transition_levels": [{"charges": "0/-1", "above_valence_band_eV": null, "below_conduction_band_eV": null}]}, "ground_state": {"method": "r²SCAN", "program": "our DFT code", "energy_above_hull_meV_per_atom": 0, "magnetic_order": "none"}, "notes_on_the_results": {"notes": ["VASP then ran HSE06 on four of the defect's structures and on the perfect cell, with the atoms held. Those are the states that were stable in r²SCAN or might become so, and the hybrid hasn't tested any other charge. The valence-band top is the perfect cell's highest level, moved by r²SCAN's step from its k-point to the true top, and the gap of 2.8 eV is HSE06's by our DFT code.", "A carrier is widely spread in the hybrid. In so small a cell its exchange with itself and the size correction then make its level too deep, so that isn't settled. In our tests such acceptors came out 0.15 to 0.35 eV deeper than measured.", "As the Fermi level rises through the gap, the defect's charge goes from 0 to −1. (0/−1) isn't settled, and came out 0.29 eV above the valence-band top and 2.51 eV below the conduction-band bottom. No positive state was found to be stable in the gap (though the crossing (+1/0) lies only 0.12 eV inside the valence band).", "Counting from the valence-band top, the study from r²SCAN's energies, in the same gap, has (0/−1) shallow, about 0.15 eV from the valence-band top by a hydrogen-like model.", "At a charge of −1, its 2 nearest O (at first 2.11 Å away) move by under 0.05 Å on average. At a charge of 0, with one unpaired electron, its 2 nearest O (at first 2.11 Å away) move about 0.05 Å outwards.", "At a charge of 0 a carrier has a wide orbital, which in so small a cell gains up to 0.17 eV too much by exchange with itself, so it may be bound that much less.", "HSE06 often makes so wide a gap too narrow, by a few tenths of an eV or, in the widest, by over 2 eV, so levels may lie further from one edge or both than is given, and one just inside the true gap may be missed."]}, "run_times": {"this_property": ["Our DFT code, r²SCAN single point (4 atoms, 256 k-points): 3 s on 4 vCPUs (AMD EPYC).", "Our DFT code, HSE06 single point with band energies (4 atoms, 256 k-points, bands at 2 k-points): 15 s on 16 vCPUs (AMD EPYC).", "Our DFT code, r²SCAN single point with band energies (4 atoms, 400 k-points, bands at 4 k-points): 5 s on 4 vCPUs (AMD EPYC).", "Our DFT code, r²SCAN DFPT Γ-point phonons, permittivity and Born charges with their ground state (4 atoms, 256 k-points, 256-point k-mesh for the density and further k-points of its own for the field's response): 12 s on 4 vCPUs (AMD EPYC).", "pydefect, finite-size charge corrections, 12 runs: 2 to 3 s each on 4 vCPUs, summing to 31 s.", "Its runs, timed or not, include those on the perfect crystal, and the semilocal search for the defect's structures."]}}